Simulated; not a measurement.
{"material": "amorphous Ba₄₅Zn₃₂Si₂₃ oxide", "nominal_atomic_percent": {"Ba": 20.18, "O": 55.16, "Si": 10.31, "Zn": 14.35}, "how_its_cells_were_made": "The learned potential PET-MAD-S 1.6 cooled 6 melts of about 98 atoms (starting temperature 3900 to 4300 K) at 86 to 94 K/ps, with its pressure corrected to DFT's, to 45% of their starting temperature, and then to 300 K in a few ps. VASP, in r²SCAN+rVV10 without spin, then relaxed each glass's atoms and volume at 0 K. Springs kept the hot anions from pairing. So fast a quench leaves more disorder than a real glass has, and the composition may really crystallise or unmix.", "cell": "Number 1 of 6. One cell's values scatter about the glass's.", "atoms_in_the_cell": {"Ba": 20, "O": 54, "Si": 10, "Zn": 14}, "structure": {"method": "A learned potential's quench, last relaxed in r²SCAN+rVV10 by our DFT code.", "cubic_cell_side_angstrom": 11.622, "positions_angstrom": {"Ba": [[6.5, 3.5, 1.66], [7.07, 6.56, 3.83], [8.09, 2.36, 9.21], [3.32, 10.2, 7.8], [1.16, 7.35, 11.58], [2.26, 5.3, 7.67], [6.96, 9.98, 8.64], [10.41, 10.44, 3.31], [2.8, 3.09, 2.23], [1.37, 1.43, 8.92], [11.13, 7.36, 5.5], [6.21, 5.75, 9.69], [6.96, 8.76, 0.95], [10.51, 4.0, 3.21], [3.21, 10.71, 0.43], [5.25, 3.65, 6.01], [8.7, 1.29, 5.71], [2.35, 11.61, 4.34], [11.13, 3.98, 11.32], [10.35, 10.37, 10.61]], "O": [[9.08, 3.71, 7.02], [0.92, 2.53, 4.01], [10.45, 8.77, 0.98], [7.08, 5.98, 1.08], [0.93, 11.53, 2.18], [6.54, 8.57, 5.72], [9.51, 9.68, 8.07], [5.79, 10.82, 0.08], [4.27, 6.27, 5.95], [0.01, 4.2, 8.81], [4.02, 0.85, 2.36], [9.48, 6.37, 7.36], [5.47, 3.16, 8.6], [9.28, 7.85, 3.15], [0.27, 4.69, 5.5], [6.35, 2.01, 4.35], [4.08, 9.51, 5.27], [7.02, 5.54, 6.8], [9.37, 1.5, 3.27], [10.42, 10.86, 5.84], [4.82, 5.17, 2.84], [2.78, 3.26, 10.21], [1.17, 2.64, 6.67], [6.23, 10.85, 4.36], [10.13, 6.1, 1.14], [10.21, 0.45, 1.04], [10.17, 0.66, 8.1], [5.14, 8.05, 8.47], [2.28, 8.67, 1.83], [2.34, 8.97, 9.9], [8.86, 4.89, 10.08], [7.57, 0.64, 1.49], [3.89, 0.54, 9.46], [4.91, 7.62, 11.59], [4.57, 4.45, 0.04], [0.18, 7.23, 2.68], [2.84, 4.02, 5.0], [0.96, 9.29, 4.15], [3.94, 0.91, 6.4], [11.18, 7.39, 9.41], [1.69, 7.74, 7.01], [0.73, 0.37, 11.19], [3.17, 5.92, 9.93], [8.11, 7.84, 10.25], [2.27, 7.07, 4.07], [8.0, 0.04, 10.53], [6.73, 0.65, 7.34], [0.42, 2.4, 1.31], [0.44, 10.42, 8.04], [6.18, 1.87, 11.24], [9.0, 5.31, 4.97], [9.0, 2.87, 1.02], [5.63, 8.55, 3.21], [1.95, 4.95, 0.47]], "Si": [[1.34, 3.43, 5.26], [10.56, 10.83, 7.45], [6.82, 0.41, 11.58], [5.59, 9.34, 4.61], [0.27, 0.83, 1.05], [10.32, 7.5, 1.97], [3.1, 4.67, 10.98], [9.05, 1.42, 1.7], [1.53, 8.17, 3.13], [8.6, 5.23, 6.53]], "Zn": [[4.98, 1.3, 8.04], [4.99, 6.19, 1.19], [8.6, 6.23, 11.48], [3.61, 5.71, 4.16], [4.54, 2.34, 10.22], [11.05, 3.62, 7.08], [3.06, 7.89, 5.68], [9.37, 7.89, 8.82], [10.32, 5.59, 8.98], [5.67, 0.56, 5.65], [5.72, 0.66, 3.07], [0.9, 8.52, 8.58], [3.91, 7.83, 9.99], [5.71, 7.22, 6.82]]}}, "density": {"method": "The volume that VASP's r²SCAN+rVV10 gave after the learned potential's quench.", "known_error": "It was 4% from the measured density (root mean square) in 45 oxide glasses and dense films.", "g_per_cm3": 5.08}, "thermal_conductivity": {"method": "Calculated by the harmonic theory of Allen and Feldman, in r²SCAN+rVV10 without spin, by our plane-wave PAW DFT code. That relaxed the cell's atoms again at its volume, to 0.003 eV/Å, and found its force constants by perturbation theory, at 500 eV and Γ. They were interpolated to 4×4×4 wavevectors, with the long-ranged forces of the Born charges. A mode's diffusivity sums its couplings to the others by the heat flux, and we gave that sum's delta function a Gaussian's standard deviation of 0.83 meV, which is four spacings of the lower half of the modes. The modes have Bose–Einstein statistics, and the structure is frozen at every temperature. Anharmonicity, the long free paths of sound waves, any electrons' heat and a film's interfaces are left out.", "known_error": "It usually reads low, and it failed its check on films. For about 55 bulk oxide glasses at room temperature, it gave a median 0.8 of the measured value, and 0.65 to 1.1 for eight in ten. About a quarter of those were measured as diffusivities, which we multiplied by our own heat capacities. For 19 oxide and nitride films the median was 0.8 too, but that range was 0.5 to 1.6, and it predicted the changes between one laboratory's films no better than assuming none. In–Zn and In–Ga–Zn oxides read 0.45 to 0.75, and no oxide of Hf or Zr could be checked. Other temperatures are nearly unchecked, and the cold values can be much lower still, as Si₃N₄'s was at 100 K.", "at_300_k_w_per_m_k": 0.472, "along_x_y_and_z_at_300_k_w_per_m_k": [0.456, 0.473, 0.488], "by_temperature_w_per_m_k": {"100 K": 0.319, "150 K": 0.386, "200 K": 0.427, "250 K": 0.454, "300 K": 0.472, "400 K": 0.495, "500 K": 0.509, "600 K": 0.517}}, "dielectric_response": {"method": "Perturbation theory in r²SCAN+rVV10 by our DFT code, on a shifted 2×2×2 mesh, with the ions' part from the harmonic modes at Γ. One soft mode can dominate that part in a cell.", "known_error": "These weren't themselves checked against measurements. In 356 oxide cells both constants were a median 2% above those of a method in VASP, whose static constant erred by about 25% against measured oxides. That one was 1.6 to 1.8 times too high for five of nine films with much La or Zr, and only 0.4 to 0.6 of the four highest measured constants, those of Nb₂O₅, SrTa₂O₆, LaLuO₃ and a bismuth borate.", "electronic_dielectric_constant": 3.34, "static_dielectric_constant": 13.6, "mean_born_charges_e": {"Ba": 2.68, "O": -2.04, "Si": 3.02, "Zn": 1.88}}, "run_times": ["r²SCAN+rVV10 relaxation, perturbation theory with a field and Allen–Feldman sums in our DFT code (98 atoms): 553 s on 16 vCPUs (AMD EPYC)."]}